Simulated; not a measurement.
{"formula": "FeIn2Te3Se", "space_group": "P1", "property": "magnetic ground state among collinear orders", "method": {"name": "r²SCAN+rVV10", "program": "dft", "known_error": "On insulators without a U in our tests, it told rightly whether a magnet has a net moment or is an antiferromagnet in 124 of 135, missed measured ordered moments by 0.4 μB on average, and gave an order to 9 of 22 that really have none. Its competing phases and elements may have used any of our builds. Put on one zero, their energies agreed within 0.13 meV per atom in nine of ten, but about one magnetic run in fifty ended in another state."}, "notes": ["The moments are spins alone, and a site's is that within a sphere whose radius is about 0.4 of its atom's shortest bond.", "The values with spin–orbit coupling rest on a further run, with no atom moved and the spins started along c. All the others leave it out.", "Without a U, the gap in r²SCAN+rVV10 of a compound with moments on an open d shell can be several times too narrow."], "caution": "Some of these results are doubtful; see the notes after them.", "structure": {"cell": {"a": 6.067, "b": 6.12, "c": 7.366, "alpha": 65.58, "beta": 65.7, "gamma": 89.4}, "sites": [["Fe", "1a", 0, 0, 0], ["In", "1a", 0.5169, 0.4737, 0.0131], ["In", "1a", 0.7634, 0.2353, 0.5243], ["Te", "1a", 0.1381, 0.0617, 0.2735], ["Te", "1a", 0.3569, 0.8518, 0.7466], ["Te", "1a", 0.6141, 0.6401, 0.2778], ["Se", "1a", 0.9127, 0.3695, 0.7579]], "relaxed_in": "r²SCAN+rVV10", "starting_structure": "a calculated one from the Open Quantum Materials Database"}, "values": {"magnetic_order": "antiferromagnetic", "kind_of_order_is_decided_in_this_method": true, "net_moment_μB_per_formula_unit": 0.0, "site_moments_μB": {"Fe": [3.29, -3.29], "Se": [0.03, -0.03]}, "with_spin_orbit": {"sizes_of_spin_moments_μB": {"Fe": 3.29}}, "without_it_on_the_same_k_points": {"sizes_of_spin_moments_μB": {"Fe": 3.29}}, "list_of_orders": [{"order": "the ground state's order (spins opposed in none of the Fe–Fe pairs at 6.07 Å, all at 6.12 Å and 1/3 at 7.37 Å)", "energy_meV_per_magnetic_atom": -15.0}, {"order": "spins opposed in none of the Fe–Fe pairs at 6.07 Å, all at 6.12 Å and 2/3 at 7.37 Å", "energy_meV_per_magnetic_atom": -12.8}, {"order": "spins opposed in all of the Fe–Fe pairs at 6.07 Å, none at 6.12 Å and 2/3 at 7.37 Å", "energy_meV_per_magnetic_atom": -11.6}, {"order": "spins opposed in all of the Fe–Fe pairs at 6.07 Å, none at 6.12 Å and 1/3 at 7.37 Å", "energy_meV_per_magnetic_atom": -10.5}, {"order": "parallel spins", "energy_meV_per_magnetic_atom": 0}]}, "ground_state": {"method": "r²SCAN+rVV10", "program": "dft", "energy_above_hull_meV_per_atom": 51}, "notes_on_the_results": {"notes": ["By their coarse meshes of k-points, the list's energies can be several meV off.", "Spins are parallel out to 6.07 Å, and opposed in all of the Fe–Fe pairs at 6.12 Å and in 1/3 at 7.37 Å. The spins form alternating (010) layers, 5.5 Å apart. With its spins parallel, the net moment is 4.00 μB per formula unit, which counts the spin outside the spheres too.", "This is the lowest state found from nine collinear starts. The list's distances and energies, per Fe, are from rougher runs with fewer k-points, on the structure relaxed from parallel spins. With the full k-points, and relaxed only where that promised a gain, this state lies 14.8 meV per Fe below parallel spins. Relaxing this order promised next to no gain, so its structure is the one to which the parallel start relaxed. The list leaves out further states, from −10.0 up."]}}